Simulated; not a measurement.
{"formula": "AgMgScF6", "space_group": "P-31c", "property": "elastic stiffness", "method": {"name": "r²SCAN, from the stresses under strains of about 1% with the atoms relaxed, at 0 K", "program": "dft", "known_error": "In our tests of r²SCAN on semiconductors and insulators without moments, the bulk modulus was typically 6% from the measured one (167 crystals), and the shear modulus 4%, mostly too high (57)."}, "notes": ["The constants are the independent ones, in Voigt's notation, with x along a and y in the plane of a and b.", "The first three moduli are a polycrystal's, as Hill's means of Reuss's and Voigt's bounds, and they give the sound speeds and the Debye temperature. The hydrostatic bulk modulus is a single crystal's, in the limit of zero pressure. The minimum conductivity is Cahill's estimate of what vibrations alone would carry in the same solid fully disordered, at high temperature, and isn't the crystal's.", "An elastically stable crystal can still have unstable vibrations.", "The remaining notes are on the crystal's structure and ground state.", "r²SCAN puts Cu's and Ag's filled d levels too high, so such a compound's gap is typically 1 to 2 eV too narrow, and can close."], "caution": "Some of these results are doubtful; see the notes after them.", "values": {"bulk_modulus_GPa": 51.7, "shear_modulus_GPa": 16.5, "young_modulus_GPa": 44.9, "poisson_ratio": 0.36, "elastically_stable": true, "elastic_constants_GPa": {"C11": 111, "C12": 66.7, "C13": 36.2, "C33": 44.0, "C44": 13.4, "C15": 5.2}, "density_g_per_cm3": 3.83, "hydrostatic_bulk_modulus_GPa": 43.0, "bulk_modulus_bounds_GPa": [43.0, 60.4], "shear_modulus_bounds_GPa": [14.9, 18.2], "universal_anisotropy_index": 1.5, "bulk_over_shear_modulus": 3.12, "young_moduli_along_x_y_z_GPa": [59.7, 59.7, 29.2], "linear_compressibilities_along_x_y_z_per_TPa": [1.5, 1.5, 20.3], "longitudinal_sound_speed_km_per_s": 4.39, "transverse_sound_speed_km_per_s": 2.08, "mean_sound_speed_km_per_s": 2.34, "debye_temperature_K": 289, "minimum_lattice_thermal_conductivity_W_per_m_K": 0.82}, "structure": {"cell": {"a": 5.403, "c": 9.994}, "sites": [["Ag", "2b", 0, 0, 0], ["Mg", "2c", "1/3", "2/3", 0.25], ["Sc", "2d", "2/3", "1/3", 0.25], ["F", "12i", 0.0044, 0.3758, 0.1436]], "relaxed_in": "r²SCAN", "starting_structure": "a calculated one from the Alexandria database"}, "ground_state": {"method": "r²SCAN", "program": "dft", "energy_above_hull_meV_per_atom": 52, "magnetic_order": "none"}, "notes_on_the_results": {"notes": ["The crystal is so anisotropic that its polycrystal's bulk modulus, and what follows from that, is only a rough guide."]}, "run_times": {"this_property": ["r²SCAN relaxation in a fixed cell for the elastic constants, 5 runs (18 atoms, 75 k-points): from 6 s (1 step) to 16 s (4 steps) on 16 vCPUs (AMD EPYC), summing to 61 s."]}}